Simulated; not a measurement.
{"formula": "AgAlTeSe", "space_group": "Cc", "property": "piezoelectric response", "method": {"name": "r²SCAN+rVV10, from the Berry phases and stresses of strained cells, the Born charges and the vibrations at Γ, at 0 K, with the response to a field in r²SCAN", "program": "dft", "known_error": "In our tests of r²SCAN on three crystals like wurtzite, d₃₃ was 2 to 20% from the measured one, and a soft crystal's coefficients, or those whose electrons' and atoms' parts largely cancel, can be much further off."}, "notes": ["The coefficients are the independent ones of one domain, in Voigt's notation, with x along a and y in the plane of a and b. e is for a held strain, and d for a free crystal. Both change sign in the inverted crystal.", "The values leave out spin–orbit coupling.", "The remaining notes are on the crystal's structure and ground state.", "r²SCAN+rVV10 puts Cu's and Ag's filled d levels too high, so such a compound's gap is typically 0.6 to 1.1 eV too narrow, and can close."], "caution": "Some of these results are doubtful; see the notes after them.", "values": {"largest_longitudinal_e_C_per_m2": 0.21, "largest_longitudinal_d_pC_per_N": 4.5, "largest_shear_d_pC_per_N": 10.3, "size_of_hydrostatic_d_pC_per_N": 0.7, "largest_longitudinal_g_mV_m_per_N": 53.9, "largest_thickness_coupling_k2_percent": 0.6, "largest_shear_thickness_coupling_k2_percent": 2.6, "largest_clamped_film_e31f_C_per_m2": 0.24, "largest_harvesting_figure_GPa": 0.7, "e_C_per_m2": {"e11": -0.02, "e12": 0.07, "e13": 0.07, "e15": -0.21, "e24": 0.21, "e26": 0.02, "e31": -0.04, "e32": 0.05, "e33": 0.0, "e35": 0.03}, "d_pC_per_N": {"d11": -1.7, "d12": 1.0, "d13": 1.5, "d15": -9.7, "d24": 9.2, "d26": 2.4, "d31": -0.8, "d32": 0.9, "d33": 0.0, "d35": 1.4}, "elastic_constants_GPa": {"C11": 82.7, "C12": 36.3, "C13": 48.7, "C22": 83.1, "C23": 48.8, "C33": 65.6, "C44": 23.4, "C55": 22.2, "C66": 12.4, "C15": -1.6, "C25": 1.9, "C35": -0.4, "C46": -1.5}}, "structure": {"cell": {"a": 8.705, "b": 8.71, "c": 7.09, "beta": 126.13}, "sites": [["Ag", "4a", 0, 0.1357, 0], ["Al", "4a", 0.023, 0.3859, 0.4986], ["Te", "4a", 0.1528, 0.1362, 0.7495], ["Se", "4a", 0.1247, 0.3927, 0.2487]], "relaxed_in": "r²SCAN+rVV10", "starting_structure": "a calculated one from the Open Quantum Materials Database"}, "ground_state": {"method": "r²SCAN+rVV10", "program": "dft", "energy_above_hull_meV_per_atom": 25, "magnetic_order": "none"}, "notes_on_the_results": {"notes": ["The longitudinal e is largest in size along (x, y, z) = (−0.77, 0.00, 0.64), at −0.21 C/m². Of that, +0.61 comes from the electrons with the atoms held, and −0.82 from the atoms' shifts.", "A plate's most nearly longitudinal thickness vibration has a coupling k² of up to 0.6%, with the plate's normal along (x, y, z) = (−0.75, 0.00, 0.66). Along it, the static permittivity with the cell held is 8.8, and the stiffness against stretching is 87 GPa. A shear thickness vibration's k² is up to 2.6%, with the normal along (x, y, z) = (−0.99, 0.00, 0.13). Its motion is along (x, y, z) = (0.18, 0.00, 0.98), with an e of 0.21 C/m² in size and a stiffness at zero field of 21.1 GPa. The static permittivity along that normal is 9.0.", "In a film that its substrate holds in the plane, the transverse coefficient e₃₁,f, which is the charge on its faces for a stretch in the plane, is up to 0.24 C/m² in size, with the film's normal along (x, y, z) = (0.83, 0.00, 0.56). With that normal, e₃₁,f is +0.24 C/m² for a stretch along (x, y, z) = (−0.56, 0.00, 0.83), against +0.17 for one across that. Of the +0.24, −0.58 comes from the electrons with the atoms held, and +0.82 from the atoms' shifts. The harvesting figure e₃₁,f²/ε is up to 0.70 GPa, with the normal along (x, y, z) = (−0.71, 0.00, 0.71), where e₃₁,f is 0.23 C/m² in size and the film's relative permittivity is 8.8.", "In size, the largest longitudinal d is 4.5 pC/N, along (x, y, z) = (0.89, 0.00, 0.45). The largest voltage coefficient g of a plate with electrodes on its faces, which is d over the free crystal's permittivity, both along its normal, is 53.9 mV m/N, along (x, y, z) = (0.89, 0.00, 0.45). The largest shear coefficient of any cut is 10.3 pC/N in size, with the field along (x, y, z) = (−0.99, 0.00, 0.14), and the shear in a plane that contains the field. The hydrostatic coefficient, which is the polarisation that an equal pressure on all sides gives, is 0.7 pC/N in size.", "The electrons' and the atoms' parts largely cancel, so e and the figures that follow from it are rough."]}, "run_times": {"this_property": ["r²SCAN+rVV10 finite-difference Γ-point phonons with their ground state (8 atoms, 75 k-points): 64 s on 16 vCPUs (AMD EPYC).", "r²SCAN DFPT permittivity and Born charges with their ground state (8 atoms, 75 k-points, 6×6×6 k-mesh for the density and further k-points of its own for the field's response): 1.9 min on 16 vCPUs (AMD EPYC).", "r²SCAN+rVV10 single point with Berry-phase polarisation, 5 runs (8 atoms, 180 k-points): 36 to 49 s each on 4 vCPUs (AMD EPYC), summing to 3.3 min.", "r²SCAN+rVV10 single point with Berry-phase polarisation, 4 runs (8 atoms, 180 k-points): 11 to 17 s each on 16 vCPUs (AMD EPYC), summing to 54 s.", "Together these used 75 vCPU-minutes."]}}